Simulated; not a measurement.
{"step": "NiCl2* → NiCl* + Cl*", "covered_by": "I*, 6 in the cell, or 5.2 a nm²", "face": "NiSi(111)", "about": "Part of a network of reactions for the thermal atomic layer deposition of NiSi on itself. The slab was cut from the crystal at rev-vdW-DF2's lattice (a = 5.156, b = 3.364, c = 5.600 Å), and is 8.2 Å thick, with its lowest 57% of atoms held and Ni and Si outermost. In rev-vdW-DF2 it had the lowest surface energy, by only 1 to 3%, of 39 endings of 9 low-index faces that aren't polar, each in its smallest cell, at chemical potentials midway between those of the film's equilibria with its two neighbouring solids. In rev-vdW-DF2's tests of this slab with Cl, CO and an adatom, a finer k-mesh than the energies' moved an energy of adsorption by up to 0.01 eV (0.8%), a wider cell (where the site was the same) by 0.009 eV (0.7%), and more held layers by 0.03 eV (2.3%), where the percentages are of those energies' mean size.", "method": "Plane-wave PAW DFT in our DFT code. rev-vdW-DF2 made the structures and vibrations, from starts that learned potentials proposed, and r²SCAN+rVV10, optB88-vdW and RPBE are single points on those structures. optB88-vdW is close kin to rev-vdW-DF2, so their agreement shows little. RPBE has no dispersion, so it binds large fragments too weakly, to the slab and to each other. A star marks what is adsorbed. Energies are electronic, with no zero-point energy unless they say so. PET-MAD ran with D3 dispersion. The slab is Ni42Si48, with its lowest 51 atoms held, in a cell of 1.16 nm² by 25 Å, with a dipole correction. Its k-mesh is 2×2 shifted for structures and 3×3 shifted for energies, which are extrapolated from a Gaussian smearing of 0.2 eV. Each energy had a search for lower electronic states. rev-vdW-DF2's also tested for a magnet, and the other methods have spin only where it found one. In a bond or a structure the slab's atoms are marked (s) and the layer's (l), and z is from the slab's highest atom under the layer alone. Atoms count as bonded within 1.22 times the sum of their covalent radii plus 0.1 Å, and hollows of different stacking aren't told apart. Wavenumbers are with the slab held still, so by the reduced mass the stretch of a bond to one of its atoms is too low, by up to about half where that atom is much the lighter. The layer is held still too, so the stretch of a heavy atom's bond to one of its light atoms can be several times too low. The layer's copies are spectators, and whatever the equation names is added to them. Every structure has that same count, which stay whole on the slab but are arranged anew, and its energy is taken against the layer alone, as its own search arranged it, which needn't be the lowest way. What is added can squeeze the spectators into the rest of a small cell, which can cost more than on a wide face at this coverage. Only a metal atom that is added, bare or in a complex, may bond to spectators, and not if one of its ligands is their like. Any other bond to one counts as another species, and so as another step. Whether such a layer would form, or last at a process's temperature, isn't tested here. Each reactant and product is at its lowest found, in a cell of its own with the whole layer. But NiCl2* was sought by landing the free molecule, so a lower form may lie behind a barrier. A path may pass through such a form, and the values still count from the given one.", "the_layer_alone_in_rev-vdW-DF2": {"copies_by_their_bonds": {"I to 1 Si": 4, "I to 1 Ni and 1 Si": 2}}, "search": "The learned potential PET-MAD began 18 scans and 40 guesses with the bonds half made, tried tops in 64 further arrangements of the spectators, and refined the lowest. DFT tried 3 of its lowest paths, and a lower one may exist. Moves between sites, of the spectators too, are taken to be faster than the step.", "known_errors": ["Against 15 barriers of small molecules on Ru, Rh, Ir and NiAl, derived from measurements (three are those of functionals that match molecular beams, one of them RPBE), the mean absolute error was 0.41 eV (46% of the mean size) in rev-vdW-DF2, 0.50 (55%) in r²SCAN+rVV10, 0.35 (39%) in optB88-vdW and 0.16 (18%) in RPBE. On average rev-vdW-DF2 put the 7 from the gas 0.56 eV (77%) too low, the 5 splittings on the surface 0.29 eV (31%) too low and the 3 recombinations 0.28 eV (22%) too high. In rev-vdW-DF2, 29 differences between them of over 0.2 eV (0.87 on average) were 58% off, and 86% had the right sign. So rev-vdW-DF2 missed our pass mark (0.2 eV and 25%, with differences under 50% off and 85% right in sign). RPBE met it. Trends between faces are barely tested. No measured case had a halogen, a precursor or a large ligand, or was on Mo or a silicide.", "In all 26 whole reactions that were checked against tabulated enthalpies (of metal halides, carbonyls and RuO₄), all four methods put the way from the gaseous precursor to the film too far uphill, by a mean 1.6 to 1.9 eV a molecule (47% to 57% of the mean size). Their spread doesn't show this error, and how it's shared among the steps is unknown.", "That check is of clean faces. Among spectators only two values were checked, water's binding among O on Ru and CO's barrier to burning among O on Rh (with 0.44 of a layer, against the measured 0.5), and the mean absolute error was 0.18 eV (20% of the mean size) in rev-vdW-DF2, 0.33 (37%) in r²SCAN+rVV10, 0.18 (21%) in optB88-vdW and 0.27 (30%) in RPBE. These are too few for a pass.", "A lower arrangement may exist. A fragment that is no step's reactant has seldom had such a start.", "Of 161 random states and tops on covered faces, a search twice as long from another seed found one lower by over 0.1 eV for 29 (18%), by 1.12 eV at most, and only a higher one for 25. It found one for 1 of the 2 that had none.", "In 14 random cases with no spin in the narrower cells, VASP's r²SCAN+rVV10 gave the saddles' heights over their two ends within 0.008 eV of this program's on average (1.0% of their mean size), and 0.04 eV at worst."], "outcome": "The top is a saddle that was converged on DFT's forces, with a negative curvature along its mode. DFT relaxations from its two sides gave the structures before and after it. Those could stop at 0.05 eV/Å, so either may be a shelf and no true minimum. The saddle's mode hardly changes the reacting Ni–Cl distance, so it's mainly another motion, such as a turn, a slide or an approach to the slab.", "top_above_the_reactants_eV": {"covered": {"optB88-vdW": 0.44, "RPBE": 0.41}, "clean": {"rev-vdW-DF2": 0.2, "r²SCAN+rVV10": 0.25, "optB88-vdW": 0.21, "RPBE": 0.18}}, "top_above_the_free_molecule_eV": {"covered": {"rev-vdW-DF2": -2.46, "r²SCAN+rVV10": -2.24, "optB88-vdW": -2.3, "RPBE": -0.76, "range": "1.70 eV, 88% of their mean size (0.22 eV without RPBE)", "signs": "agree"}, "clean": {"rev-vdW-DF2": -3.94, "r²SCAN+rVV10": -3.8, "optB88-vdW": -3.82, "RPBE": -2.77}}, "top_above_the_products_eV": {"covered": {"r²SCAN+rVV10": 1.1, "optB88-vdW": 1.05, "RPBE": 1.02}, "clean": {"rev-vdW-DF2": 0.95, "r²SCAN+rVV10": 1.03, "optB88-vdW": 0.97, "RPBE": 1.05}}, "reaction_energy_eV": {"covered": {"rev-vdW-DF2": -0.61, "r²SCAN+rVV10": -0.63, "optB88-vdW": -0.62, "RPBE": -0.61, "range": "0.02 eV, 3% of their mean size (0.02 eV without RPBE)", "signs": "agree"}, "clean": {"rev-vdW-DF2": -0.75, "r²SCAN+rVV10": -0.78, "optB88-vdW": -0.76, "RPBE": -0.87}}, "rise_of_the_top_from_the_clean_face_eV": {"r²SCAN+rVV10": 1.56, "optB88-vdW": 1.52, "RPBE": 2.01, "signs": "agree"}, "rates": {"about": "By transition-state theory, at kT/h over the highest in free energy of the top and the two sides, with no tunnelling, diffusion or count of equivalent paths. Where two fragments meet, a constant is per site, and is to be multiplied by both coverages. The adsorbate's atoms vibrate harmonically on a rigid slab, with imaginary modes and those under 50 cm⁻¹ raised to that, which understates the entropy of what is loosely bound. They leave out the layer's own vibrations and the entropy of its arrangements.", "°C": [200, 300, 400], "forward": {"rev-vdW-DF2_zero_point_change_to_the_top_eV": -0.01, "rev-vdW-DF2_prefactor_over_the_top_at_300_°C_per_s": "5.3e+12", "log10_rate_constant_per_s": {"rev-vdW-DF2": [7.9, 8.7, 9.3], "r²SCAN+rVV10": [7.8, 8.7, 9.3], "optB88-vdW": [8.2, 9.0, 9.6], "RPBE": [8.5, 9.2, 9.8], "range": [0.7, 0.5, 0.5], "range_without_RPBE": [0.4, 0.3, 0.3]}}, "backward": {"rev-vdW-DF2_zero_point_change_to_the_top_eV": -0.01, "rev-vdW-DF2_prefactor_over_the_top_at_300_°C_per_s": "5.8e+12", "log10_rate_constant_per_s": {"rev-vdW-DF2": [1.4, 3.4, 4.8], "r²SCAN+rVV10": [1.2, 3.2, 4.6], "optB88-vdW": [1.7, 3.6, 5.0], "RPBE": [2.0, 3.9, 5.3], "range": [0.8, 0.7, 0.7], "range_without_RPBE": [0.5, 0.4, 0.4]}}, "from_the_gas": {"about": "Of an ideal gas that is trapped at every collision, and then either leaves or takes this step, on 15 sites a nm². It assumes a free way to where the path begins, which may be a ready hole in the layer, so the real chance may be orders of magnitude lower.", "collisions_per_site_and_s_at_10_Pa": [7100.0, 6400.0, 5900.0], "log10_chance_per_collision_if_the_way_in_is_free": {"rev-vdW-DF2": [0.0, 0.0, 0.0], "r²SCAN+rVV10": [0.0, 0.0, 0.0], "optB88-vdW": [0.0, 0.0, 0.0], "RPBE": [0.0, 0.0, -0.1], "range": [0.0, 0.0, 0.1], "range_without_RPBE": [0.0, 0.0, 0.0]}}}, "in_rev-vdW-DF2": {"apart": {"NiCl2*": "Ni to 2 Ni and 3 Si; Cl to 1 Ni; Cl to 1 Si", "NiCl*": "Ni to 2 Ni and 3 Si; Cl to 1 Si; Ni to a spectator's I", "Cl*": "Cl to 1 Si"}, "along_the_path": {"before": {"eV_against_the_top_on_the_structures_mesh": -0.01, "parting_Ni1–Cl2_Å": 2.21, "bonded": "Ni to 1 Ni and 3 Si; Cl to 1 Si"}, "top": {"eV_against_the_top_on_the_structures_mesh": 0.0, "parting_Ni1–Cl2_Å": 2.23, "bonded": "Ni to 1 Ni and 3 Si; Cl to 1 Si"}, "after": {"eV_against_the_top_on_the_structures_mesh": -0.55, "parting_Ni1–Cl2_Å": 3.33, "bonded": "Ni to 2 Ni and 3 Si; Cl to 1 Si (×2)"}}, "at_the_top": {"bonds_to_the_slab_Å": {"Ni1–Si(s)": [2.2, 2.27, 2.52], "Ni1–Ni(s)": [2.62], "Cl3–Si(s)": [2.14]}, "own_bonds_Å": {"Ni1–Cl2": 2.23, "Ni1–Cl3": 2.49}, "bader_charge_e": -1.25, "bader_charges_e": {"Ni1": -0.01, "Cl2": -0.56, "Cl3": -0.68}, "work_function_eV": {"the_layer_alone": 4.92, "with_it": 4.97}, "wavenumbers_cm-1": "45 95 104 110 127 184 213 292 301", "to_the_nearest_spectators_Å": ["Cl3–I(l) 3.53", "Ni1–I(l) 3.58", "Cl2–I(l) 3.60"], "structure_Å": "Ni1 0.00 0.00 0.74; Cl2 0.17 1.71 2.16; Cl3 1.86 -0.98 2.08; Ni(s) 1.23 0.56 -1.50; Si(s) -0.81 1.53 -0.61; Si(s) -1.09 -1.66 -0.36; Si(s) 2.13 -1.09 -0.04; I(l) 3.60 -4.05 1.98; I(l) -0.77 -3.32 1.83; I(l) -3.22 2.87 2.47"}}, "doubts": ["The barrier to getting through the layer from the gas has no estimate here, and may be what limits this step.", "Some of these results are doubtful; see the notes after them."], "notes_on_the_results": {"doubts": ["On PET-MAD 10 of 56 starts of NiCl2* broke up, so it may split where it reaches the slab, as most of those starts put it in a ready hole in the layer. Its state is only the lowest that stayed whole.", "On PET-MAD 30 of 112 starts of NiCl2* on the clean face broke up, so it may split as it lands. Its state is only the lowest that stayed whole.", "On a rigid slab the saddle has no imaginary mode, so its lowest one is left out of the rates."]}, "run_times": ["a search for a fragment's layers with the learned potential PET-MAD (102 atoms): 2,554 s on 16 vCPUs (AMD EPYC).", "anneals by molecular dynamics, and relaxations with a learned potential, and not DFT (96 atoms): 101 s on one shared H100.", "relaxations with a learned potential, and not DFT (96 atoms): 1 s on one shared H100.", "rev-vdW-DF2 relaxation of a slab in our DFT code, 5 runs (96 atoms): 73 to 247 s each on 16 vCPUs (AMD EPYC, Intel Xeon).", "rev-vdW-DF2 single point on a slab in our DFT code, with a search for lower electronic states, 3 runs (96 to 99 atoms): 45 to 308 s each on 16 vCPUs (AMD EPYC).", "a search for a fragment's poses with the learned potential PET-MAD (93 atoms): 832 s on 16 vCPUs (AMD EPYC).", "a search for a step's saddles with the learned potential PET-MAD, 2 runs (93 to 99 atoms): 1,436 to 1,900 s each on 16 vCPUs (AMD EPYC, Intel Xeon).", "a search for a fragment's poses among spectators with the learned potential PET-MAD (99 atoms): 822 s on 16 vCPUs (AMD EPYC).", "rev-vdW-DF2 search for a saddle and its ends in our DFT code, with the learned potential PET-MAD choosing the steps (99 atoms): 1,698 s on 16 vCPUs (Intel Xeon).", "r²SCAN+rVV10 single point on a slab in our DFT code, with a search for lower electronic states, 2 runs (96 to 99 atoms): 202 to 209 s each on 16 vCPUs (AMD EPYC, Intel Xeon).", "optB88-vdW single point on a slab in our DFT code, with a search for lower electronic states, 2 runs (96 to 99 atoms): 77 to 115 s each on 16 vCPUs (AMD EPYC, Intel Xeon).", "RPBE single point on a slab in our DFT code, with a search for lower electronic states, 2 runs (96 to 99 atoms): 62 to 109 s each on 16 vCPUs (AMD EPYC, Intel Xeon).", "rev-vdW-DF2 force constants of an adsorbate by finite differences in our DFT code (99 atoms): 322 s on 16 vCPUs (AMD EPYC)."]}